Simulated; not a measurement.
{"formula": "Sr2Rh3As4", "space_group": "P4mm", "property": "optical response and colour of a metal", "method": {"name": "r²SCAN", "program": "dft", "known_error": "In our tests on 21 metals, its reflectance near 633 nm missed the measured one by 4 percentage points in the median, but by 19 to 28 in copper, TiN and AuAl₂, and in an earlier test by 38 in VN."}, "notes": ["The spectrum is that of independent particles, without local fields or spin–orbit coupling. The free electrons' damping isn't calculated, but taken as 0.1 eV. The transitions between bands are smeared by 0.1 eV, and their lifetimes, which would smooth peaks and dips, are left out.", "A reflectance is a flat surface's at normal incidence, and the colour is that of its mirror reflection in daylight. They and ε are means over polarisations. The film is free-standing and has that mean ε, and the sunlight is AM1.5G. The sphere is far smaller than the wavelength, and a value for a range is a mean over photon energy.", "The lowest plasmon is taken as the first energy at which ε₁ rises through zero with an ε₂ under 2, or under 5 if that zero is sharp. The strongest peak of energy loss can lie far higher. Over 8 eV ε₁ often grazes zero, so the plasmon can be many eV wide, and another zero could have counted. Its energy hasn't been tested against measurement."], "values": {"unscreened_plasma_energy_of_free_electrons_eV": 3.17, "least_unscreened_plasma_energy_over_polarisations_eV": 0.89, "polarisation_of_plasmon_and_onset": "across c", "lowest_plasmon_eV": 14.29, "interband_onset_eV": null, "reflectance_percent": {"450 nm": 43, "550 nm": 48, "633 nm": 52, "650 nm": 53}, "permittivity_at_633_nm": {"ε1": -2.1, "ε2": 15}, "interband_ε2": {"0.5 eV": 33, "0.75 eV": 29, "1 eV": 35, "1.25 eV": 29, "1.5 eV": 22, "2 eV": 14, "3 eV": 7.9, "5 eV": 6.5}, "plasmonic_quality_−ε1/ε2_at_633_nm": 0.14, "colour_CIELAB": {"L*": 75, "a*": 1, "b*": 6, "C*": 6}, "sunlight_absorbed_by_an_opaque_piece_percent": 47, "daylight_through_a_10_nm_film_percent": 33, "width_of_hyperbolic_range_eV": 0.12, "absorption_of_a_small_sphere_in_water_um2_per_um3": {"400 to 700 nm": 23, "700 to 1350 nm": 5.8}, "mean_interband_ε2_from_800_to_2500_nm": 30}, "structure": {"cell": {"a": 4.211, "c": 10.326}, "sites": [["Sr", "1a", 0, 0, 0], ["Sr", "1b", 0.5, 0.5, 0.4757], ["Rh", "1a", 0, 0, 0.3521], ["Rh", "2c", 0.5, 0, 0.7301], ["As", "1a", 0, 0, 0.5933], ["As", "1b", 0.5, 0.5, 0.8543], ["As", "2c", 0.5, 0, 0.2301]], "relaxed_in": "r²SCAN", "starting_structure": "a calculated one, made by putting other elements into a structure from the Materials Project or the Crystallography Open Database and relaxing it with the learned potential PET-OMat"}, "ground_state": {"method": "r²SCAN", "program": "dft", "energy_above_hull_meV_per_atom": 55, "magnetic_order": "none"}, "notes_on_the_results": {"notes": ["The free electrons' plasma energy is 3.17 eV (3.8 across c and 0.9 along c). The plasmon is given for light polarised across c, where the crystal conducts best. That polarisation's ε₁ first rises through zero at 0.82 eV, but with an ε₂ of 29 that is too damped to count as a plasmon. The lowest zero that is sharp, or has little loss, is the plasmon at 14.29 eV.", "For light polarised across c, the ε₂ of the transitions between bands is already over 1 at 0.3 eV, the lowest energy that is looked at, so no onset is given. A clear window, in which it stays under 1 just above the plasmon, is looked for only where the plasmon lies under 5 eV.", "At 633 nm, depending on the polarisation, it reflects 54% across c and 48% along c, a contrast of 6 points.", "Between 0.5 and 5 eV, a small sphere of it in water absorbs with its most prominent peak at 2.98 eV, where its cross-section for each volume is 35 μm² per μm³ and ε is −0.02 + 4.9i for the polarisation that absorbs most. By 5 eV that cross-section has risen further, to 54. The sphere's plasmon needs ε₁ near −3.5 and a small ε₂.", "From 0.3 eV, the lowest energy that is looked at, to 0.42 eV the crystal is hyperbolic: ε₁ is negative for one polarisation and positive for another, and in both larger in size than ε₂. The loss matters least at 0.30 eV, where ε is −118 + 87i across c and 46 + 36i along c. Its upper end is set by the negative ε₁, and just beyond it ε is −44 + 46i across c."]}, "run_times": {"this_property": ["r²SCAN single point with independent-particle optics (9 atoms, 300 k-points, 75-point k-mesh for the optics, 145 bands, k·p interpolation between the k-points): 83 s on 4 vCPUs (AMD EPYC)."]}}